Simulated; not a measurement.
{"formula": "HfTiZn2In", "space_group": "Amm2", "property": "relaxed structure and formation energy", "method": {"name": "r²SCAN", "program": "dft", "known_error": "On alloys and other crystals with few anions or none in our tests, it missed measured formation enthalpies by 0.05 eV per atom and volumes by 1.5% on average. Its competing phases and elements may have used any of our builds. Put on one zero, their energies agreed within 0.13 meV per atom in nine of ten, but about one magnetic run in fifty ended in another state."}, "notes": ["A learned potential took the relaxation's first steps, and DFT finished it. No distortion of lower symmetry was looked for, except any that an order of spins or orbitals brings, so the crystal may be unstable against one.", "In our tests the cohesive energies of 22 transition metals missed by 0.4 eV per atom on average, and a compound carries its elements' errors in proportion.", "The states at the Fermi level are averaged over about 0.1 eV.", "A label such as Zn1 counts that element's sites, in the structure's order.", "Our list of phases has no other structure of this formula, so none was compared."], "structure": {"cell": {"a": 3.079, "b": 4.237, "c": 13.39}, "sites": [["Hf", "2a", 0, 0, 0], ["Ti", "2a", 0, 0, 0.2414], ["Zn", "2b", 0.5, 0, 0.4143], ["Zn", "2b", 0.5, 0, 0.8206], ["In", "2b", 0.5, 0, 0.6233]], "relaxed_in": "r²SCAN", "before_relaxation": {"source": "a calculated one from the Open Quantum Materials Database", "space_group": "Amm2", "cell": {"a": 3.068, "b": 4.275, "c": 13.507}, "sites": [["Hf", "2a", 0, 0, 0], ["Ti", "2a", 0, 0, 0.2387], ["Zn", "2b", 0.5, 0, 0.4125], ["Zn", "2b", 0.5, 0, 0.8192], ["In", "2b", 0.5, 0, 0.6221]]}}, "values": {"formation_energy_eV_per_atom": -0.255, "energy_above_hull_meV_per_atom": 33, "cohesive_energy_eV_per_atom": 3.53, "band_gap_eV": 0.0, "states_at_fermi_level_per_eV_per_atom": 0.47, "unenhanced_sommerfeld_coefficient_mJ_per_K2_per_mol_of_atoms": 1.12, "density_g_per_cm3": 8.97, "volume_Å3_per_atom": 17.47, "magnetic_order": "none", "formation_energy_with_spin_orbit_eV_per_atom": -0.257, "band_gap_with_spin_orbit_eV": 0.0, "states_at_fermi_level_with_spin_orbit_per_eV_per_atom": 0.47, "dimensions_of_bonding": 3, "is_polar": true, "nearest_neighbours_Å": {"Zn–Zn": 2.46, "Zn–In": 2.64, "Ti–Zn": 2.78, "Hf–Zn": 2.85}, "neighbours": {"Hf": "6 Zn (2 at 2.85 and 4 at 2.86 Å), 2 Hf at 3.08 Å, 4 In at 3.10 Å and 1 Ti at 3.23 Å", "Ti": "6 Zn (2 at 2.78 and 4 at 2.83 Å), 4 In at 3.06 Å, 2 Ti at 3.08 Å and 1 Hf at 3.23 Å", "Zn1": "4 Zn (2 at 2.46 and 2 at 3.08 Å, the nearest two 119° apart), 2 Ti at 2.78 Å, 1 In at 2.80 Å and 4 Hf at 2.86 Å", "Zn2": "4 Zn (2 at 2.46 and 2 at 3.08 Å), 1 In at 2.64 Å, 4 Ti at 2.83 Å and 2 Hf at 2.85 Å", "In": "2 Zn at 2.64 and 2.80 Å, 4 Ti at 3.06 Å, 2 In at 3.08 Å and 4 Hf at 3.10 Å [cuboctahedron]"}, "lowest_mixture_of_other_formulas": [{"formula": "Hf2Zn2In", "space_group": "Cmmm", "share_of_atoms": 0.45, "formation_energy_eV_per_atom": -0.293, "structure_is_from": "OQMD"}, {"formula": "HfTi3Zn8", "space_group": "P3m1", "share_of_atoms": 0.24, "formation_energy_eV_per_atom": -0.294, "structure_is_from": "Alexandria"}, {"formula": "Ti2ZnIn", "space_group": "P4/mmm", "share_of_atoms": 0.24, "formation_energy_eV_per_atom": -0.283, "structure_is_from": "Alexandria"}, {"formula": "Ti2In5", "space_group": "P4/mbm", "share_of_atoms": 0.07, "formation_energy_eV_per_atom": -0.251, "structure_is_from": "the Materials Project"}], "energy_above_that_mixture_meV_per_atom": 33}, "notes_on_the_results": {"notes": ["The values with spin–orbit coupling rest on a further run, with no atom moved. All the others leave it out. The coupling's change in the states at the Fermi level is only rough, above all near a band's edge, since its tetrahedra aren't corrected for the bands' curvature.", "The hull is built from a list of measured and predicted phases of these elements, in the same method. Most of those were relaxed by a learned potential and then loosely by DFT, which in a few left the potential's cell as it was. Where a further search of such a phase's structure and magnetic order ended lower and lowers the hull, that result counts.", "The formation energy is relative to hcp Hf, ω-Ti (lower in r²SCAN than its usual form), hcp Zn and tetragonal In.", "No lower state came from starting with parallel or opposed spins. The first, coarse run had moments, which died in the relaxation."]}, "run_times": {"relaxation_and_ground_state": ["The learned potential PET-MAD, first guess at the structure, which DFT may not use (5 atoms): 16 s on 4 vCPUs (AMD EPYC).", "r²SCAN single point, 11 runs: from 11 s (5 atoms, 96 k-points, spin-polarised) to 45 s (10 atoms, 288 k-points, spin-polarised, light settings) on 4 vCPUs (AMD EPYC), summing to 4.2 min.", "r²SCAN single point, 2 runs (10 atoms, spin-polarised, light settings): 29 s (336 k-points) and 45 s (378 k-points) on 16 vCPUs (AMD EPYC).", "r²SCAN relaxation, 2 runs (5 atoms, 432 k-points, spin-polarised, 6 steps): 17 to 21 s each on 16 vCPUs (AMD EPYC).", "r²SCAN single point with band energies (5 atoms, 486 k-points, bands at 415 k-points): 46 s on 4 vCPUs (AMD EPYC).", "r²SCAN single point with density of states (5 atoms, 256 k-points, 2,048-point k-mesh for the density of states): 33 s on 4 vCPUs (AMD EPYC).", "r²SCAN+SOC single point with density of states (5 atoms, 256 k-points, 2,048-point k-mesh for the density of states): 28 s on 16 vCPUs (AMD EPYC).", "Together these used 60 vCPU-minutes."]}}